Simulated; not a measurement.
{"formula": "C24H22Cl6N6O4Zn", "space_group": "C2", "property": "refractive index and optical absorption", "method": {"name": "r²SCAN+rVV10 by independent particles, moved to HSE06's gap, without excitons, local fields, phonons or spin–orbit coupling", "program": "dft", "known_error": "In our tests on three crystals of molecules or rare-gas atoms the refractive index was 6 to 9% too high, partly because their relaxed cells are denser than the measured ones."}, "notes": ["Local fields, which are strong in a molecule or a molecular ion, would lower the index most along its bonds, and can halve the birefringence, though they hardly changed a carbonate's.", "The onsets rest on HSE06's gap, which is too narrow in such crystals, and leave out excitons, which lower a real edge and so take back much of that error, or reverse it. In our two tests, that gap lay 0.3 and 0.4 eV above the measured edge of absorption.", "Coordinates of k are in the reciprocal axes of the conventional cell.", "The remaining notes are on the crystal's structure and ground state.", "In a crystal of molecules, the gap in r²SCAN+rVV10 was typically 35 to 45% narrower than by G₀W₀ in our tests."], "values": {"refractive_index_at_long_wavelengths": 1.72, "electronic_permittivity": 2.95, "refractive_index_at_589_nm": 1.75, "refractive_index_at_589_nm_by_polarisation": {"at 49° from a": 1.66, "along b": 1.73, "at 34° from c": 1.86}, "birefringence_at_long_wavelengths": 0.183, "birefringence_at_589_nm": 0.201, "abbe_number": 31, "onset_of_direct_absorption_at_1_per_μm_eV": 5.22, "onset_above_band_gap_eV": 0.01, "onset_of_direct_absorption_at_10_per_μm_eV": 5.22, "direct_absorption_at_589_nm_per_μm": 0, "efficiency_of_an_ideal_solar_cell_0.5_μm_thick_by_direct_absorption_percent": 0.0}, "structure": {"cell": {"a": 16.583, "b": 5.418, "c": 16.258, "beta": 105.28}, "sites": [["Zn", "2a", 0, 0.0062, 0], ["C", "4c", 0.0441, 0.4771, 0.709], ["C", "4c", 0.0857, 0.7276, 0.7125], ["C", "4c", 0.1261, 0.4311, 0.0039], ["C", "4c", 0.133, 0.1432, 0.9174], ["C", "4c", 0.1371, 0.0324, 0.3481], ["C", "4c", 0.1567, 0.8424, 0.4069], ["C", "4c", 0.1876, 0.4488, 0.7652], ["C", "4c", 0.1877, 0.0725, 0.2935], ["C", "4c", 0.2262, 0.6941, 0.4133], ["C", "4c", 0.224, 0.2398, 0.6414], ["C", "4c", 0.2358, 0.3398, 0.8514], ["C", "4c", 0.2415, 0.4276, 0.7023], ["O", "4c", 0.1133, 0.3097, 0.7349], ["O", "4c", 0.1626, 0.6921, 0.7764], ["N", "4c", 0.0946, 0.2042, 0.9769], ["N", "4c", 0.1806, 0.5121, 0.9645], ["N", "4c", 0.184, 0.3261, 0.9097], ["H", "4c", 0.0055, 0.4643, 0.7539], ["H", "4c", 0.0079, 0.4289, 0.6446], ["H", "4c", 0.0516, 0.8758, 0.7334], ["H", "4c", 0.0829, 0.1473, 0.3437], ["H", "4c", 0.0982, 0.7754, 0.6515], ["H", "4c", 0.1064, 0.5366, 0.0515], ["H", "4c", 0.1264, -0.0277, 0.8822], ["H", "4c", 0.1699, 0.1247, 0.638], ["H", "4c", 0.2089, 0.9496, 0.12], ["H", "4c", 0.2404, 0.5458, 0.4594], ["H", "4c", 0.2454, 0.6529, 0.1599], ["Cl", "4c", 0.0345, 0.7923, 0.1237], ["Cl", "4c", 0.0933, 0.7937, 0.4754], ["Cl", "4c", 0.1567, 0.3086, 0.2204]], "relaxed_in": "r²SCAN+rVV10", "starting_structure": "a measured one from the Crystallography Open Database"}, "ground_state": {"method": "r²SCAN+rVV10", "program": "dft", "energy_above_hull_meV_per_atom": 336, "magnetic_order": "none"}, "notes_on_the_results": {"notes": ["Every transition is moved up by 0.85 eV, which makes the least direct gap 5.22 eV, as in HSE06. That is also its band gap.", "The transition across r²SCAN+rVV10's least direct gap, at a point near k = (1, 0.39, 0), is weak: its Kane energy 2|p|²/m is 0.35 eV, as a mean over polarisations. The first transition at that point whose mean Kane energy is 1 eV or more lies 0.09 eV higher. But absorption is strong just above that gap, so the transition across the least direct gap doesn't describe the edge.", "Up to 12 eV, the mean ε₂, smoothed by 0.1 eV, has peaks of 3.4 at 5.7 eV, 1.8 at 7.8 eV, 1.9 at 9.8 eV and 2.7 at 11.3 eV."]}, "run_times": {"this_property": ["HSE06 single point with band energies (63 atoms, 15 k-points, bands at 8 k-points): 1.7 min on 32 vCPUs (Intel Xeon).", "r²SCAN+rVV10 single point with independent-particle optics (63 atoms, 30 k-points, 276 bands, k·p interpolation between the k-points): 2.5 min on 16 vCPUs (Intel Xeon).", "r²SCAN+rVV10 single point with independent-particle optics (63 atoms, 30 k-points, 1 k-point for the optics, 99 empty bands): 84 s on 16 vCPUs (Intel Xeon).", "Together these used 1.9 vCPU-hours."]}}